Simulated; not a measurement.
{"formula": "C7H4CoO2S", "space_group": "C2/c", "property": "refractive index and optical absorption", "method": {"name": "r²SCAN+rVV10 by independent particles, moved to HSE06's gap, without excitons, local fields, phonons or spin–orbit coupling", "program": "dft", "known_error": "We have no test on magnets, and in our tests on 54 other crystals with direct gaps over 1.2 eV, it missed the refractive index measured below the gap by 3% on average."}, "notes": ["The onsets share the error of HSE06's gap. In our tests on 44 magnetic insulators of 3d metals, HSE06 missed the measured gap, mostly an edge of absorption, by 0.7 eV on average, and was usually too wide.", "Coordinates of k are in the reciprocal axes of the conventional cell.", "The remaining notes are on the crystal's structure and ground state.", "Without a U, the gap in r²SCAN+rVV10 of a compound with moments on an open d shell can be several times too narrow.", "r²SCAN+rVV10 can choose the wrong magnetic order, or give one to a crystal that really has none."], "caution": "Some of these results are doubtful; see the notes after them.", "structure": {"cell": {"a": 27.707, "b": 7.582, "c": 6.563, "beta": 101.92}, "sites": [["Co", "8f", 0.2228, 0.0529, 0.496], ["H", "8f", 0.0064, 0.185, 0.5445], ["H", "8f", 0.0351, 0.4908, 0.6397], ["H", "8f", 0.0676, 0.0572, 0.067], ["H", "8f", 0.1247, 0.4484, 0.246], ["C", "8f", 0.0455, 0.2134, 0.5916], ["C", "8f", 0.0614, 0.3844, 0.6449], ["C", "8f", 0.0796, 0.0773, 0.6028], ["C", "8f", 0.1115, 0.419, 0.7055], ["C", "8f", 0.1301, 0.1102, 0.6625], ["C", "8f", 0.1461, 0.2844, 0.7111], ["C", "8f", 0.1989, 0.3358, 0.7667], ["O", "8f", 0.2112, 0.4485, 0.9083], ["O", "8f", 0.2298, 0.2706, 0.6666], ["S", "8f", 0.1705, 0.0735, 0.1829]], "relaxed_in": "r²SCAN+rVV10", "starting_structure": "a measured one from the Crystallography Open Database"}, "values": {"refractive_index_at_long_wavelengths": 1.9, "electronic_permittivity": 3.62, "refractive_index_at_589_nm": 1.98, "refractive_index_at_589_nm_by_polarisation": {"along c": 1.9, "along b": 1.95, "perpendicular to the bc plane": 2.07}, "birefringence_at_long_wavelengths": 0.188, "birefringence_at_589_nm": 0.166, "abbe_number": 14, "onset_of_direct_absorption_at_1_per_μm_eV": 3.12, "onset_above_band_gap_eV": 0.01, "onset_of_direct_absorption_at_10_per_μm_eV": 3.31, "direct_absorption_at_589_nm_per_μm": 0, "efficiency_of_an_ideal_solar_cell_0.5_μm_thick_by_direct_absorption_percent": 3.2}, "ground_state": {"method": "r²SCAN+rVV10", "program": "dft", "energy_above_hull_meV_per_atom": 228, "magnetic_order": "antiferromagnetic"}, "notes_on_the_results": {"notes": ["Every transition is moved up by 1.69 eV, which makes the least direct gap 3.12 eV, as in HSE06. That is also its band gap, to within 0.02 eV.", "The transition across r²SCAN+rVV10's least direct gap, at a point near k = (1, 0, −0.13), is weak: its Kane energy 2|p|²/m is 0.04 eV, as a mean over polarisations. The first transition at that point whose mean Kane energy is 1 eV or more lies 2.81 eV higher.", "Some polarisation reaches 1 per μm at 3.12 eV, and at 3.30 eV all of them do, a spread of 0.19 eV. The first polarisation lies at 21° from c and the last at 22° from a, 80° apart.", "Up to 10 eV, the mean ε₂, smoothed by 0.1 eV, has peaks of 1.6 at 3.4 eV, 1.0 at 3.8 eV, 1.6 at 4.8 eV and 4.4 at 6.5 eV.", "Sunlight (AM1.5G) offers 1.3 mA/cm² above the band gap of 3.11 eV, of which a film 500 nm thick on a mirror, with no reflection at its front, absorbs 1.3. With only the radiative loss of a perfect absorber with that gap, a film's efficiency would be 3.2%. That is as uncertain as the absorption near the edge.", "The shift exceeds the gap that it corrects, so the strength of the absorption near the edge is uncertain. Where that absorption is strong, the index is uncertain too, even at long wavelengths. In a magnet one shift for all transitions is crude, and those within an ion's own shell, which colour many such crystals, are missing. Local fields would lower the index and the absorption most for light polarised perpendicular to its layers. In our tests on four layered semiconductors, that index less the one within the layers was 0.2 to 0.6 too high, so a large birefringence may be half the real one, and a small one many times too small or of the wrong sign."]}, "run_times": {"this_property": ["HSE06 single point with band energies (60 atoms, 12 k-points, bands at 5 k-points, spin-polarised): 2.1 min on 32 vCPUs (AMD EPYC).", "r²SCAN+rVV10 single point with independent-particle optics (60 atoms, 60 k-points, 310 bands, k·p interpolation between the k-points, spin-polarised): 5.0 min on 16 vCPUs (AMD EPYC).", "r²SCAN+rVV10 single point with independent-particle optics (60 atoms, 60 k-points, 1 k-point for the optics, 93 empty bands, spin-polarised): 4.9 min on 16 vCPUs (AMD EPYC).", "Together these used 3.7 vCPU-hours."]}}